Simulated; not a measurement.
{"formula": "CaFe2O(BO3)2", "space_group": "R32", "property": "magnetic ordering temperature, exchange couplings and magnons", "method": {"name": "r²SCAN+U (U = 2.5 eV on Fe) fit to collinear orders' energies, with a classical Monte Carlo", "program": "The DFT code and UppASD 6.0.2", "known_error": "On oxides and fluorides with a U it was mostly too low, and came within a quarter of the measured ordering temperature for 7 of 9 in our first test but only 1 of 11 in a second, where it gave 0.1 to 2 times the measured one, and it was far too high for a ferromagnetic iodide."}, "notes": ["These values belong to the calculated collinear order, which may well not be the real one, and another order would have others.", "The couplings are from the energies of collinear orders, with the relaxed crystal held. 12 runs were made, in cells of up to 24 atoms. The k-meshes have 32 to 64 points.", "The model leaves out anisotropy, which can hold a collinear order against a small gain.", "The Curie–Weiss temperature is much rougher than an ordering temperature, and can have the wrong sign where couplings compete.", "A coupling's neighbours are the number of such pairs that an atom of its first site has, on average.", "With the same couplings, quantum spins S would have mean-field and Curie–Weiss temperatures (S + 1)/S times as large as these classical ones.", "With a U the couplings and magnons may still be too strong. Classical spins order too low, which can hide that in the temperature.", "The remaining notes are on the crystal's structure and ground state.", "In our tests on oxides, the gap in r²SCAN with a U missed measured ones by 0.5 eV on average, and was about as often too wide as too narrow.", "r²SCAN+U can choose the wrong magnetic order, or give one to a crystal that really has none."], "caution": "Some of these results are doubtful; see the notes after them.", "structure": {"cell": {"a": 4.927, "c": 24.367}, "sites": [["Ca", "3a", 0, 0, 0], ["Fe", "6c", 0, 0, 0.4271], ["B", "6c", 0, 0, 0.2702], ["O", "3b", 0, 0, 0.5], ["O", "18f", 0.0145, 0.7289, 0.2716]], "relaxed_in": "r²SCAN+U (U = 2.5 eV on Fe)", "starting_structure": "a calculated one from the Alexandria database"}, "values": {"neel_temperature_K": null, "mean_field_temperature_K": null, "curie_weiss_temperature_K": -680, "model_keeps_the_order": false, "magnon_bandwidth_meV": null, "mean_spins_with_what_they_induce_μB": {"Fe": 5.0}, "chief_couplings": [{"pair": "Fe–Fe", "distance_Å": 3.55, "neighbours": 1, "spins": "opposed", "J_meV": -170.2}, {"pair": "Fe–Fe", "distance_Å": 4.93, "neighbours": 6, "spins": "67% opposed", "J_meV": -0.9}, {"pair": "Fe–Fe", "distance_Å": 5.38, "neighbours": 3, "spins": "67% opposed", "J_meV": -0.08}, {"pair": "Fe–Fe", "distance_Å": 6.07, "neighbours": 6, "spins": "33% opposed", "J_meV": -0.05}]}, "ground_state": {"method": "r²SCAN+U", "program": "dft", "energy_above_hull_meV_per_atom": 73, "magnetic_order": "antiferromagnetic"}, "notes_on_the_results": {"notes": ["They are fitted to E = −Σ J e·e over pairs of unit vectors, so a positive J favours parallel spins. There are 5 couplings, out to 7.3 Å, which take in those of longer bonds. Of the couplings, 1 is too small to tell from none, and taken as none. The fit misses the energies by 0.00 meV per spin, where those energies span 170 meV per spin.", "All of one atom's couplings add up to: Fe +172 meV. In such a sum each counts as positive where it favours this order. In the model, parallel spins lie 174 meV per spin above this order, with the structure held.", "Cooled in UppASD, the model ends in a spiral or canted state, 0.35 meV per spin below this order. That gain is 0.4% of the cooled state's energy. In that state the Fe–Fe pairs at 4.93 Å that are parallel in this order have a mean cosine of −0.50, and the Fe–Fe pairs at 4.93 Å that are opposed in this order have a mean cosine of −0.50.", "In a classical Monte Carlo (UppASD) it is disordered even at a twenty-fifth of the 668 K of mean field, so no ordering temperature or magnons are given. Its couplings of over a twentieth of the strongest join the spins only into small groups."]}, "run_times": {"this_property": ["r²SCAN+U single point, 7 runs (24 atoms, spin-polarised): from 10 s to 13 s (both of those: 36 k-points) on 16 vCPUs (AMD EPYC), summing to 76 s.", "r²SCAN+U single point, 5 runs (spin-polarised): from 9 s (12 atoms, 64 k-points) to 25 s (24 atoms, 49 k-points) on 4 vCPUs (AMD EPYC), summing to 84 s.", "UppASD, classical Heisenberg Monte Carlo temperature scan with the model's ground state (4 spins and 32 couplings per cell, supercells of some thousands of spins): 32 s on 16 vCPUs (AMD EPYC).", "Together these used 34 vCPU-minutes."]}}